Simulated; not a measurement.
{"formula": "CaAgCl4", "space_group": "I4_1md", "property": "electric field gradients and quadrupole couplings", "method": {"name": "r²SCAN+rVV10", "program": "dft", "known_error": "In our tests on 74 crystals, none a known magnet or with a U, 83 quadrupole couplings lay typically 10% from the measured ones, but small ones can be far off, and in four salts with nearly degenerate d orbitals Fe's Mössbauer splittings were mostly 1.6 to 3 times too large."}, "notes": ["The gradients are for atoms at rest. Vzz is the tensor's principal value of largest size. A coupling is the size of eQVzz/h, for the isotope's tabulated quadrupole moment Q (Stone, IAEA, INDC(NDS)-0833, 2021). A site's number counts its element's sites in the structure's order.", "The gradients are those of the magnetic state, whose order, uneven filling of the orbitals or slight distortion can give a site a gradient or an asymmetry that the structure's symmetry forbids. Where it makes a site's atoms differ, the largest is given. An NQR line leaves out the hyperfine field of that order, which would split it.", "The remaining notes are on the crystal's structure and ground state.", "Without a U, the gap in r²SCAN+rVV10 of a compound with moments on an open d shell can be several times too narrow.", "r²SCAN+rVV10 can choose the wrong magnetic order, or give one to a crystal that really has none."], "values": {"sites": {"Ag": {"Vzz_1e21_V_per_m2": -6.55, "asymmetry": 0.01}, "Ca": {"Vzz_1e21_V_per_m2": -1.5, "asymmetry": 0.0, "isotope": "43Ca", "quadrupole_coupling_size_MHz": 1.48, "highest_NQR_line_MHz": 0.317}, "Cl1": {"Vzz_1e21_V_per_m2": 11.1, "asymmetry": 0.64, "Vzz_axis": "towards a neighbouring Ag", "isotope": "35Cl", "quadrupole_coupling_size_MHz": 22.0, "highest_NQR_line_MHz": 11.7}, "Cl2": {"Vzz_1e21_V_per_m2": 16.9, "asymmetry": 0.35, "Vzz_axis": "towards a neighbouring Ag", "isotope": "35Cl", "quadrupole_coupling_size_MHz": 33.4, "highest_NQR_line_MHz": 17.0}}}, "structure": {"cell": {"a": 8.996, "c": 7.779}, "sites": [["Ag", "4a", 0, 0, 0], ["Ca", "4a", 0, 0, 0.4982], ["Cl", "8b", 0, 0.3039, 0.4847], ["Cl", "8b", 0, 0.3112, 0.0211]], "relaxed_in": "r²SCAN+rVV10", "starting_structure": "a calculated one from the Alexandria database"}, "ground_state": {"method": "r²SCAN+rVV10", "program": "dft", "energy_above_hull_meV_per_atom": 43, "magnetic_order": "ferromagnetic"}, "notes_on_the_results": {"notes": ["By Löwdin's projections, Cl1's p orbital along the axis of Vzz holds 1.74 electrons, and the two across it 1.89 each on average; Cl2's p orbital along the axis of Vzz holds 1.67 electrons, and the two across it 1.91 each on average. These counts move charge from anions to cations, so they compare only between sites with like neighbours, and to about 0.03 electron. In our tests such counts followed large changes of a gradient, but not always those of about 10%."]}, "run_times": {"this_property": ["r²SCAN+rVV10 single point with electric field gradients (12 atoms, 6×6×6 k-mesh, spin-polarised): 47 s on 16 vCPUs (Intel Xeon).", "r²SCAN+rVV10 single point (12 atoms, 6×6×6 k-mesh, spin-polarised): 45 s on 16 vCPUs (Intel Xeon).", "Together these used 25 vCPU-minutes."]}}